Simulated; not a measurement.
{"formula": "Bi3GaS6", "space_group": "Cmc2_1", "property": "point defect", "of": {"defect": "Bi on Ga's site"}, "method": {"name": "r²SCAN+rVV10 supercell at one k-point, searched from several starting structures in PBEsol, corrected for its size, and set against HSE06's band edges", "program": "VASP 6.6.1, with our DFT code for the band edges and the permittivity, and pydefect 0.10.1 for the correction"}, "notes": ["Charges from +2 to 0 were calculated, in a supercell of 60 atoms whose images lie 10.9 Å apart. There, at one mean-value k-point, away from Γ, VASP relaxed eleven defect structures with PBEsol, and then, with r²SCAN+rVV10, the best at each charge that the defect held. A relaxation stops, often at its first step in the second functional, once it is predicted to gain under 4 meV more in the first or 8 meV in the second, and that gain is counted. One that runs out of steps may have up to 50 meV left. The size correction (after Kumagai and Oba) uses a static permittivity of 40 to 90 by axis.", "The remaining notes are on the crystal's structure and ground state.", "Without spin–orbit coupling, the gap in r²SCAN+rVV10 of a compound of Pb, Bi or Po can be far wider than the real one, as it is in PbTe and Bi₂Te₃.", "With spin–orbit coupling a gap in r²SCAN+rVV10 is usually too narrow, so it needn't be nearer the real one than the gap without."], "caution": "Some of these results are doubtful; see the notes after them.", "values": {"host_band_gap_eV": 2.14, "stable_charges": [2, 1, 0], "further_charges_may_be_stable": true, "transition_levels": [{"charges": "+2/+1", "above_valence_band_eV": 0.59, "below_conduction_band_eV": 1.55}, {"charges": "+1/0", "above_valence_band_eV": 0.65, "below_conduction_band_eV": 1.49}], "formation_energy_with_fermi_level_at_valence_band_top_eV": {"+2": -0.05, "+1": 0.54, "0": 1.19}, "formation_energy_with_fermi_level_in_mid_gap_eV": 1.19, "growth_for_these_energies": {"favours_the_defect": "most", "chemical_potentials_from_elements_at_0_K_eV": {"Bi": -1.13, "Ga": -2.04}, "in_equilibrium_with": ["the phases into which the crystal would decompose, in its place", "solid Bi₂S₃ from the Materials Project", "solid Ga₂S₃ from the Materials Project"]}, "unpaired_electrons": {"+2": 0, "+1": 1, "0": 0}, "capture_of_a_carrier": {"charge_before": 1, "captures": "electron", "zero_phonon_line_eV": 1.49, "relaxation_energy_eV": 0.36, "mean_phonon_energy_meV": 31, "huang_rhys_factor": 11.7, "classical_barrier_to_nonradiative_capture_eV": 0.9, "emission_peak_if_radiative_eV": 1.13, "emission_width_at_300_K_eV": 0.34}}, "structure": {"cell": {"a": 10.984, "b": 13.597, "c": 6.538}, "sites": [["Bi", "4a", 0, 0.1019, 0], ["Bi", "8b", 0.1861, 0.3959, 0.0706], ["Ga", "4a", 0, 0.3022, 0.6146], ["S", "4a", 0, 0.2798, 0.2744], ["S", "4a", 0, 0.4553, 0.7572], ["S", "8b", 0.1608, 0.028, 0.2877], ["S", "8b", 0.1639, 0.2353, 0.7826]], "relaxed_in": "r²SCAN+rVV10", "starting_structure": "a calculated one from the Alexandria database"}, "ground_state": {"method": "r²SCAN+rVV10", "program": "our DFT code", "energy_above_hull_meV_per_atom": 34, "magnetic_order": "none"}, "notes_on_the_results": {"notes": ["Aligned by the mean electrostatic potential, HSE06's valence-band top lies 0.29 eV below r²SCAN+rVV10's, and its conduction-band bottom 0.14 eV above r²SCAN+rVV10's, whose gap is 1.71 eV with the supercell's settings. These values leave out spin–orbit coupling, which narrows the ground state's gap by 0.51 eV. Unless it is said below, a deep level stays put while those edges move, so its depth changes by that edge's shift.", "At a charge of +2, it has 4 S at 2.46 to 2.50 Å, where Ga had 4 S at 2.24 to 2.30 Å. At a charge of +1, with one unpaired electron and 71% of the atoms' spin on four S, it has 4 S at 2.55 to 2.60 Å, where Ga had 4 S at 2.24 to 2.30 Å. At a charge of 0, it has 4 S at 2.62 to 2.74 Å, where Ga had 4 S at 2.24 to 2.30 Å.", "These energies put the crystal 34 meV per atom above its competing phases of other formulas, so it is taken as level with them, which narrows the chemical potentials' range or fixes them.", "At a charge of +1 the defect can capture an electron from the conduction-band bottom, which frees 1.49 eV. The atoms then move, by 3.0 amu^½ Å in mass-weighted distance, and give 0.36 eV to phonons, so the emission peaks at 1.13 eV. Of that relaxation, 0.12 eV is the correction for the cell's size, mostly for the ions' polarisation beyond it. The motion and its forces are only those within the cell. By the forces that set off that motion, the phonons' mean energy is 31 meV, and so the Huang–Rhys factor is 12. That makes the band 0.25 eV wide at half its height in the cold, and 0.34 eV at 300 K. The two states' parabolas cross 0.90 eV up, which is the classical barrier to capture without light. Any error in HSE06's gap passes into these energies. Stiff modes rule the phonons' mean energy, so the Huang–Rhys factor is a lower bound. In our tests in GaN, this method's emission peaks were 0.15 to 0.9 eV too low.", "No run was made at a negative charge, since the search stops where PBEsol shows no level of the defect's own for more electrons, so such a state isn't ruled out.", "With the Fermi level less than 0.02 eV above the valence-band top its energy is below zero, so it would form until it had pushed the Fermi level back.", "The charge +1 is stable by only 0.03 eV, which is within this method's error, so it may not be stable at all. Only the nearest neighbours are listed, so longer bonds may be left out."], "on_the_method": {"known_error": "This sort of defect wasn't checked systematically, but donors' levels deeper than 0.1 eV were 0.4 eV from measured ones on average, and anion vacancies' 0.6 eV; formation energies were 0.5 eV off for Schottky and Frenkel pairs, nearly all in halides, and a like calculation of neutral oxygen vacancies was 0.8 eV off."}}, "run_times": {"this_property": ["Our DFT code, r²SCAN single point, 2 runs (20 atoms): 16 s (24 k-points) and 53 s (90 k-points) on 4 vCPUs (AMD EPYC).", "Our DFT code, r²SCAN single point with band energies, 2 runs (20 atoms, 24 k-points): 20 s (bands at 36 k-points) and 21 s (bands at 50 k-points) on 16 vCPUs (AMD EPYC).", "Our DFT code, r²SCAN single point with band energies (20 atoms, 24 k-points, bands at 7 k-points): 23 s on 4 vCPUs (AMD EPYC).", "Our DFT code, HSE06 single point with band energies (20 atoms, 36 k-points, bands at 6 k-points): 2.6 min on 32 vCPUs (Intel Xeon).", "Our DFT code, r²SCAN single point with band energies (20 atoms, 54 k-points, bands at 4 k-points): 37 s on 4 vCPUs (Intel Xeon).", "Our DFT code, r²SCAN DFPT Γ-point phonons, permittivity and Born charges with their ground state (20 atoms, 36 k-points, further k-points of its own for the field's response): 2.5 min on 16 vCPUs (Intel Xeon).", "Our DFT code, r²SCAN DFPT Γ-point phonons with their ground state (20 atoms, 120 k-points): 8.0 min on 16 vCPUs (Intel Xeon).", "pydefect, finite-size charge corrections, 9 runs: 2 to 4 s each on 4 vCPUs, summing to 23 s.", "Its runs, timed or not, include those on the perfect crystal, and any on an element, but not those behind its hull of competing phases."]}}